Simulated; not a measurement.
{"formula": "CuGaRhO4", "space_group": "Imma", "property": "Bader charges", "method": {"name": "r²SCAN+U (U = 3 eV on Cu), with Bader's analysis of the density", "program": "our DFT code", "known_error": "In our tests on over 100 crystals, our DFT code's and VASP's mean charges of an element differed by 0.01 e in the median, and by about 0.3 e at most, in perchlorates, where our DFT code's match a calculation with all the electrons."}, "notes": ["Sites are numbered by element in the order of the structure's list, and are given only where an element's atoms differ by 0.05 e or more.", "A Bader charge is not an oxidation state: in a salt it's usually smaller, and in an alloy it also counts how the atoms share the space.", "Our own script averages the atoms' charges, and gives any maximum of the density on a bond between two like atoms of a non-metal or metalloid to those atoms.", "The remaining notes are on the crystal's structure and ground state.", "In our tests on ten oxides and oxychlorides of divalent Cu, the gap in r²SCAN with a U missed measured ones by 0.4 eV on average, and was from 1.0 too narrow to 0.4 too wide.", "r²SCAN+U can choose the wrong magnetic order, or give one to a crystal that really has none.", "Where Cu is beyond divalent, the gap and the moments can be false: r²SCAN with a U gave both to LaCuO₃, whose films are paramagnetic metals (Wang et al., arXiv:2504.07369, 2025)."], "structure": {"cell": {"a": 5.753, "b": 5.969, "c": 8.684}, "sites": [["Cu", "4e", 0, 0.25, 0.6231], ["Ga", "4c", 0.25, 0.25, 0.25], ["Rh", "4a", 0, 0, 0], ["O", "8h", 0, 0.0244, 0.2353], ["O", "8i", 0.2378, 0.25, 0.0187]], "relaxed_in": "r²SCAN+U (U = 3 eV on Cu)", "starting_structure": "a calculated one from the Alexandria database"}, "values": {"mean_charges_e": {"Cu": 1.15, "Ga": 1.98, "Rh": 1.4, "O": -1.13}, "charges_of_unlike_sites_e": {"O1": -1.2, "O2": -1.06}, "mean_basin_volumes_Å3": {"Cu": 11.6, "Ga": 6.9, "Rh": 11.5, "O": 11.1}}, "ground_state": {"method": "r²SCAN+U", "program": "our DFT code", "energy_above_hull_meV_per_atom": 31, "magnetic_order": "antiferromagnetic"}, "run_times": {"this_property": ["Our DFT code, r²SCAN+U single point with Bader charges (28 atoms, 150 k-points, spin-polarised): 80 s on 16 vCPUs (Intel Xeon)."]}}